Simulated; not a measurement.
{"material": "amorphous Nb₆₇Hf₃₃ oxide", "family": "optical oxide films and glasses", "design": {"base": "Nb", "second": "Hf", "second_percent": 33, "third": null, "third_percent": 0, "fourth": null, "fourth_percent": 0}, "nominal_atomic_percent": {"Hf": 9.9, "Nb": 20.09, "O": 70.01}, "method": "One cell of this glass, which learned potentials quenched from the melt and DFT then relaxed. One cell's values scatter about the glass's. Springs kept the hot anions from pairing. So fast a quench leaves more disorder than a real glass has, and the composition may really crystallise or unmix. VASP then calculated the cells in r²SCAN+rVV10 at one k-point, without spin. A cell counts as relaxed if no force is over 0.15 eV/Å. A learned potential proposes how the ions follow a strain or a field, and directions in which it slides are pinned. That can leave one cell's modulus a fifth too high. The moduli are Voigt's averages, an upper bound. Neighbours are counted within 1.32 times the cation's usual distance to its three nearest anions, and their means are over the cations. The mean bond length averages each kind of bond's median. The formation energy is from the elements' crystals and molecules, whose runs had their own cutoff and k-meshes, with no correction. The electrons' responses are plain r²SCAN's. The spectrum is of independent electrons on a finer mesh, with the empty bands raised by HSE06's shift. Tauc's line is fitted where α is 30,000 to 200,000 per cm, and no gap is given where it ends well below the cells' lowest transitions. The index is at 633 nm, from ε∞ in a finite field, with that spectrum's dispersion.", "check_against_measurements": {"summary": "Against measurements on dense films and bulk glasses of oxides and oxynitrides, this method's mean error, and its root-mean-square error in a change, were: density 1% low and 5% (45 cases); Young's modulus 18% low and 21% (29 cases); index 1% high and 3% (34 cases); dielectric constant κ 3% low and 37% (76 cases); Tauc gap 13% low and 23% (31 cases, and 1 with no value). Over amorphous materials of all sorts, they were 1% high and 2% for 50 bond lengths, and 1% high and 13% for 53 coordination numbers. No formation energy or thermal conductivity was compared.", "properties": {"density": {"bar": "met", "least_change_taken_as_resolved": "12%"}, "Young's modulus": {"bar": "missed, with an error in a change of 21% (23% among films), against a bar of 11% and 64% for predicting no change", "least_change_taken_as_resolved": "26%"}, "refractive index": {"bar": "missed, with an error in a change of 4.1% among films, against a bar of 3.5% and 19% for predicting no change", "least_change_taken_as_resolved": "7%"}, "dielectric constant κ": {"bar": "missed, with an error in a change of 37% (45% among films), against a bar of 15% and 90% for predicting no change", "least_change_taken_as_resolved": "57%"}, "Tauc gap": {"bar": "missed, with an error in a change of 23%, against a bar of 9% and 39% for predicting no change", "least_change_taken_as_resolved": "26%"}, "mean bond length": {"bar": "missed, with an error in a change of 2.7% among films, against a bar of 2% and 22% for predicting no change", "least_change_taken_as_resolved": "4%"}, "mean coordination number": {"bar": "missed, with an error in a change of 13% (15% among films), against a bar of 10% and 69% for predicting no change", "least_change_taken_as_resolved": "17%"}}}, "atoms_in_the_cell": {"Hf": 10, "Nb": 20, "O": 70}, "density_g_per_cm3": 5.866, "youngs_modulus_gpa": 104.588, "mean_coordination": 6.033, "mean_bond_length_angstrom": 2.028, "formation_energy_ev_per_atom": -3.115, "bulk_modulus_gpa": 82.053, "shear_modulus_gpa": 40.615, "failures": [], "structure_from_the_learned_potential": {"cubic_cell_side_angstrom": 11.117, "positions_angstrom": {"Hf": [[10.265, 7.578, 1.075], [5.201, 4.531, 1.453], [8.374, 4.238, 0.43], [1.027, 10.213, 6.811], [3.901, 7.257, 6.787], [6.931, 9.514, 5.481], [4.583, 7.679, 0.34], [10.904, 10.402, 9.613], [0.948, 5.437, 7.156], [5.734, 1.68, 3.877]], "Nb": [[2.677, 2.743, 2.327], [3.128, 5.723, 4.23], [5.24, 2.287, 7.46], [7.887, 3.94, 4.113], [5.477, 4.711, 9.377], [7.859, 1.528, 9.856], [11.103, 7.412, 4.189], [6.808, 7.645, 8.32], [0.017, 2.511, 8.053], [9.752, 8.088, 6.877], [3.79, 10.79, 2.27], [3.792, 10.74, 5.837], [9.57, 1.105, 5.083], [8.339, 4.705, 7.8], [7.412, 9.333, 10.973], [6.862, 7.02, 2.71], [10.257, 1.477, 1.441], [11.021, 4.062, 3.063], [1.344, 7.523, 9.57], [0.487, 4.756, 10.974]], "O": [[10.937, 8.563, 10.438], [4.547, 5.63, 10.789], [3.426, 10.143, 3.988], [3.761, 9.293, 1.205], [0.254, 3.109, 9.833], [4.427, 0.603, 7.447], [6.763, 1.461, 8.34], [7.918, 8.89, 7.138], [2.992, 7.829, 10.232], [5.148, 6.339, 8.08], [10.843, 7.07, 8.012], [11.054, 0.121, 5.342], [0.657, 0.701, 8.272], [9.992, 3.175, 4.378], [11.016, 0.265, 0.292], [10.214, 4.442, 7.796], [6.912, 11.116, 10.685], [1.943, 7.032, 3.772], [9.705, 1.947, 6.812], [0.445, 8.528, 5.797], [1.393, 9.434, 8.752], [6.381, 8.434, 1.171], [0.67, 2.2, 2.476], [8.418, 10.785, 5.285], [2.583, 0.86, 1.536], [4.887, 6.574, 2.067], [1.616, 4.088, 3.825], [2.278, 0.55, 6.003], [1.664, 4.26, 1.187], [2.804, 5.403, 6.069], [5.586, 8.54, 6.892], [1.329, 3.376, 7.174], [4.23, 3.447, 8.613], [3.705, 1.797, 3.64], [3.944, 2.984, 1.008], [5.214, 2.67, 5.684], [7.215, 5.776, 9.311], [11.031, 8.508, 2.668], [6.635, 8.479, 3.885], [6.995, 5.499, 1.171], [2.187, 7.039, 7.785], [3.88, 4.414, 3.04], [6.533, 3.892, 7.817], [5.532, 0.332, 2.366], [10.829, 5.946, 2.73], [5.767, 8.31, 9.853], [9.615, 0.783, 2.976], [6.291, 3.619, 10.749], [10.245, 9.762, 7.656], [0.911, 6.67, 0.291], [9.761, 5.662, 11.103], [9.342, 7.821, 5.004], [3.007, 9.216, 6.557], [1.262, 5.431, 9.33], [8.33, 6.593, 7.355], [10.393, 3.52, 1.07], [9.275, 0.559, 9.349], [5.674, 11.068, 5.178], [8.587, 7.219, 2.207], [0.066, 5.847, 5.42], [6.317, 3.33, 2.837], [8.999, 9.317, 0.725], [8.805, 4.305, 2.553], [4.44, 6.875, 4.894], [6.904, 5.618, 3.983], [8.213, 4.398, 5.955], [8.54, 3.389, 9.502], [7.645, 2.069, 4.56], [8.491, 2.036, 0.619], [8.194, 8.402, 9.51]]}}, "structure_relaxed_by_dft": {"cubic_cell_side_angstrom": 11.048, "positions_angstrom": {"Hf": [[10.215, 7.458, 1.023], [5.249, 4.441, 1.475], [8.349, 4.219, 0.407], [1.008, 10.101, 6.792], [3.89, 7.433, 6.746], [6.637, 9.564, 5.572], [4.506, 7.581, 0.464], [10.7, 10.31, 9.565], [1.075, 5.393, 7.043], [5.597, 1.781, 3.771]], "Nb": [[2.608, 2.788, 2.357], [3.447, 5.774, 4.11], [5.134, 2.394, 7.351], [7.908, 3.819, 4.093], [5.426, 4.774, 9.312], [7.671, 1.494, 9.836], [0.193, 7.433, 4.035], [6.833, 7.594, 8.308], [0.194, 2.46, 7.874], [9.687, 7.947, 6.721], [3.606, 10.747, 2.229], [3.461, 0.052, 5.465], [9.44, 0.995, 5.095], [8.347, 4.596, 7.782], [7.251, 9.27, 10.991], [6.894, 6.998, 2.806], [10.153, 1.597, 1.453], [11.008, 4.264, 3.595], [1.375, 7.471, 9.5], [0.554, 4.655, 10.849]], "O": [[10.841, 8.442, 10.355], [4.514, 5.562, 10.824], [3.168, 9.96, 3.846], [3.634, 9.265, 1.132], [0.521, 3.054, 9.582], [4.119, 0.867, 7.193], [6.526, 1.426, 8.347], [7.85, 8.681, 6.944], [3.037, 7.744, 10.13], [5.104, 6.348, 8.045], [10.773, 6.915, 7.813], [10.815, 10.891, 5.263], [0.606, 0.602, 8.293], [9.894, 3.111, 4.596], [10.832, 0.34, 0.289], [10.246, 4.334, 7.669], [6.746, 0.002, 10.762], [2.09, 6.924, 3.633], [9.692, 1.825, 6.818], [0.574, 8.352, 5.729], [1.345, 9.333, 8.723], [6.269, 8.348, 1.341], [0.506, 2.544, 2.578], [8.177, 10.726, 5.401], [2.304, 0.95, 1.674], [4.742, 6.419, 2.243], [1.867, 4.163, 3.728], [1.873, 0.748, 5.951], [1.875, 4.085, 0.952], [2.915, 5.522, 5.923], [5.511, 8.65, 7.141], [1.482, 3.374, 6.955], [4.154, 3.568, 8.533], [3.522, 1.536, 3.863], [4.066, 2.779, 1.19], [5.235, 2.854, 5.582], [7.213, 5.75, 9.313], [0.036, 8.515, 2.576], [6.728, 8.429, 4.024], [6.998, 5.502, 1.243], [2.187, 7.071, 7.677], [4.132, 4.137, 3.224], [6.504, 3.878, 7.83], [5.354, 0.331, 2.349], [10.834, 5.945, 2.652], [5.781, 8.142, 9.979], [9.554, 0.872, 3.022], [6.277, 3.613, 10.698], [10.156, 9.596, 7.579], [0.975, 6.562, 0.29], [9.692, 5.692, 10.998], [9.465, 7.498, 4.878], [3.021, 9.433, 6.371], [1.284, 5.421, 9.177], [8.295, 6.486, 7.342], [10.331, 3.434, 0.615], [9.012, 0.435, 9.295], [5.458, 0.089, 5.088], [8.592, 7.194, 2.283], [0.181, 5.508, 5.154], [6.505, 3.239, 2.674], [8.884, 9.168, 0.722], [9.029, 4.12, 2.571], [4.582, 7.061, 4.905], [6.912, 5.487, 3.969], [8.13, 4.285, 5.962], [8.507, 3.324, 9.432], [7.528, 1.993, 4.542], [8.364, 2.018, 0.652], [8.09, 8.555, 9.391]]}}, "run_times": ["melt and quench on the learned potential PET-MAD-S 1.6 (with VASP's single points, to correct its pressure), 6 runs (97 to 100 atoms): 6,517 to 10,797 s each on 4 vCPUs (AMD EPYC).", "r²SCAN+rVV10 relaxation in VASP, 6 runs (97 to 100 atoms): 353 to 1,200 s each on 16 vCPUs (AMD EPYC, Intel Xeon).", "r²SCAN response to a field in VASP, 4 runs (100 atoms): 1,561 to 3,611 s each on 16 vCPUs (AMD EPYC, Intel Xeon).", "r²SCAN+rVV10 force constants in VASP, 4 runs (100 atoms): 622 to 2,183 s each on 16 vCPUs (AMD EPYC, Intel Xeon).", "r²SCAN+rVV10 elastic constants in VASP, 6 runs (97 to 100 atoms): 813 to 1,777 s each on 16 vCPUs (AMD EPYC, Intel Xeon).", "HSE06 levels in VASP, 4 runs (100 atoms): 175 to 319 s each on 16 vCPUs (AMD EPYC, Intel Xeon).", "r²SCAN optical spectrum in VASP, 4 runs (100 atoms): 702 to 1,197 s each on 16 vCPUs (AMD EPYC, Intel Xeon).", "r²SCAN response to a field in VASP (again, by damped steps, as the Born charges had missed their sum rule) (100 atoms): 8,278 s on 16 vCPUs (AMD EPYC)."]}